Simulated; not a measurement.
{"formula": "BaCoP", "space_group": "Cmce", "property": "magnetic ground state among collinear orders", "method": {"name": "r²SCAN", "program": "dft", "known_error": "On metals of V to Ni other than oxides and halides in our tests, it told rightly whether a magnet has a net moment or is an antiferromagnet in 82 of 96, made strong magnets' net moments 14% too large on average, and gave moments to 13 of 22 that have no magnetic order. Its competing phases and elements may have used any of our builds. Put on one zero, their energies agreed within 0.13 meV per atom in nine of ten, but about one magnetic run in fifty ended in another state."}, "notes": ["The moments are spins alone, and a site's is that within a sphere whose radius is about 0.4 of its atom's shortest bond.", "r²SCAN puts the magnetic metals Cr, Fe and Co too low in energy beside many of their compounds, so one that has been made can seem unstable, most of all where that element is among its competing phases.", "Plain r²SCAN's moments in the antiferromagnetic metals that we tested were about right where the measured ones are large, but 1 to 2 μB too high where those are about 2 μB or less. Plain r²SCAN also gives moments, small or large, to many metals that have no magnetic order."], "caution": "Some of these results are doubtful; see the notes after them.", "values": {"magnetic_order": "antiferromagnetic", "kind_of_order_is_decided_in_this_method": true, "net_moment_μB_per_formula_unit": 0.0, "site_moments_μB": {"Co": [0.9, -0.9]}, "list_of_orders": [{"order": "the ground state's order (spins opposed in none of the Co–Co pairs at 2.47 Å, half at 4.13 Å and half at 5.35 Å)", "energy_meV_per_magnetic_atom": -36}, {"order": "spins opposed in all of the Co–Co pairs at 2.47 Å, half at 4.13 Å and half at 5.35 Å", "energy_meV_per_magnetic_atom": -21}, {"order": "spins opposed in all of the Co–Co pairs at 2.47 Å, half at 4.13 Å and none at 5.35 Å", "energy_meV_per_magnetic_atom": -19.8}, {"order": "spins opposed in all of the Co–Co pairs at 2.47 Å, half at 4.13 Å and all at 5.35 Å", "energy_meV_per_magnetic_atom": -19.4}, {"order": "parallel spins (0.4 μB on Co)", "energy_meV_per_magnetic_atom": 0}]}, "structure": {"cell": {"a": 9.925, "b": 7.383, "c": 7.366}, "sites": [["Ba", "8d", 0.1852, 0, 0], ["Co", "8f", 0, 0.1184, 0.3806], ["P", "8f", 0, 0.1733, 0.6727]], "relaxed_in": "r²SCAN", "starting_structure": "a calculated one from the Open Quantum Materials Database"}, "ground_state": {"method": "r²SCAN", "program": "dft", "energy_above_hull_meV_per_atom": 34}, "notes_on_the_results": {"notes": ["By their coarse meshes of k-points, the list's energies can be several meV off.", "Spins are parallel out to 2.48 Å, and opposed in half of the Co–Co pairs at 4.16 Å and in half at 5.32 Å. The spins form alternating (111) layers, 1.1 to 2.4 Å apart.", "This is the lowest state found from 12 collinear starts. The list's distances and energies, per Co, are from rougher runs with fewer k-points, on the structure relaxed from parallel spins. With the two compared states relaxed and with the full k-points, this state lies 43 meV per Co below parallel spins. The list leaves out further states, from −12.6 up.", "In its magnetic order, a distortion strains the crystal by up to 0.3% and shifts atoms by up to 0.01 Å, which is averaged out in the structure that is given."]}}